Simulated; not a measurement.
{"formula": "CuRu2(P2O7)2", "space_group": "P-1", "property": "band gap", "method": {"name": "HSE06, without phonons or spin–orbit coupling", "program": "dft", "known_error": "In our one test on a magnet of a 4d or 5d metal HSE06's gap was about 2 eV wider than the measured one, and in 44 magnetic insulators of 3d metals it missed by 0.7 eV on average."}, "notes": ["The least direct gap is taken within one spin.", "Coordinates of k are in the reciprocal axes of the conventional cell.", "The remaining notes are on the crystal's structure and ground state.", "r²SCAN binds monovalent Cu in oxides too weakly against divalent Cu and the metal, by about 0.1 eV for each Cu atom in our test against measurement. So it makes Cu₂O unstable against CuO and Cu, though the real one is stable.", "Without a U, r²SCAN can turn an insulating oxide or halide with moments into a metal.", "r²SCAN can give a metal moments that are too large, or that the real one lacks, and can choose the wrong order."], "caution": "Some of these results are doubtful; see the notes after them.", "values": {"band_gap_eV": 0.45, "gap_type": "indirect", "valence_top_at": "zone-boundary point k = (−0.5, 0.5, 0.5)", "conduction_bottom_at": "zone-boundary point k = (0, 0.5, −0.5)", "least_direct_gap_eV": 0.59, "least_direct_gap_at": "zone-boundary point k = (−0.5, 0.5, 0.5)"}, "structure": {"cell": {"a": 4.82, "b": 6.767, "c": 8.178, "alpha": 92.75, "beta": 92.12, "gamma": 107.6}, "sites": [["Cu", "1a", 0, 0, 0], ["Ru", "1b", 0, 0, 0.5], ["Ru", "1e", 0.5, 0.5, 0], ["P", "2i", 0.0363, 0.66, 0.7695], ["P", "2i", 0.3833, 0.7471, 0.3134], ["O", "2i", 0.1467, 0.8473, 0.6707], ["O", "2i", 0.1241, 0.2858, 0.0804], ["O", "2i", 0.1772, 0.8804, 0.3216], ["O", "2i", 0.1961, 0.5125, 0.343], ["O", "2i", 0.2802, 0.5753, 0.817], ["O", "2i", 0.3839, 0.2151, 0.5496], ["O", "2i", 0.4869, 0.751, 0.1389]], "relaxed_in": "r²SCAN", "starting_structure": "a calculated one from the Materials Project"}, "ground_state": {"method": "r²SCAN", "program": "dft", "energy_above_hull_meV_per_atom": 18, "band_gap_eV": 0.0, "magnetic_order": "ferromagnetic"}, "notes_on_the_results": {"notes": ["Both edges belong to the minority spin.", "HSE06 can hold up moments and open a false gap in a compound of a 4d or 5d metal that is really a metal, as many ruthenates and molybdates are.", "The remaining notes are on the crystal's structure and ground state.", "The ground state's Fermi level lies about 0.8 eV below a gap of about 0.8 eV, with 3 holes between them for every 21 atoms.", "The ground state leaves out spin–orbit coupling, which is strong on Ru, and can change or remove the moments, and with them the order and any gap."]}, "run_times": {"this_property": ["HSE06 single point with band energies, 2 runs (21 atoms, 72 k-points, spin-polarised): 2.4 min (bands at 8 k-points) and 2.5 min (bands at 7 k-points) on 16 vCPUs (AMD EPYC).", "PBEsol+U single point, 6 runs (21 atoms, 12 k-points, spin-polarised): 10 to 16 s each on 4 vCPUs (AMD EPYC), summing to 70 s.", "PBEsol+U search for the lowest filling of the orbitals (21 atoms, 12 k-points, spin-polarised, light settings): 74 s on 4 vCPUs (AMD EPYC).", "HSE06 single point with band energies (21 atoms, 72 k-points, bands at 8 k-points, spin-polarised): 21 min on 16 vCPUs (AMD EPYC).", "Together these used 7.2 vCPU-hours."]}}